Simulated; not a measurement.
{"material": "amorphous Si₃N₄", "defect": "H in place of N", "method": "These results are calculated by density functional theory, in the hybrid HSE06 unless a key names another functional. The film is modelled by 6 periodic cells, with no surface, which were chosen from 32 for a low energy, a wide gap and few dangling bonds. First learned NEP potentials quenched them from the melt at about 20 K/ps and a chosen density, with springs against gas molecules, and the learned PET-MAD-S 1.6 annealed those. r²SCAN then aged each by keeping whichever of over 100 local disturbances lowered it, and r²SCAN+rVV10 relaxed it to zero stress. Plain r²SCAN then relaxed its atoms once more. Each site is a random N atom of a cell. The film only relaxes about the defect, and isn't melted or annealed with it, so an impurity that was there during growth may be bonded otherwise. Our plane-wave PAW DFT code relaxed each charge at fixed volume and spin, first in r²SCAN (500 eV) from distorted starts and from the neighbouring charges' structures, and then in HSE06 (450 eV) from the best of those, at Γ. Spin–orbit coupling and zero-point motion are left out. Charged cells have Kumagai and Oba's correction, and vertical levels that of Gake et al., both in our own code, with the film's dielectric constants from perturbation theory in r²SCAN, at Γ in one to three of its cells.", "known_error": "In our tests, mostly on vacancies, H and main-group guests in oxides and nitrides, a site's thermodynamic level in HSE06 moved by 0.05 eV in VASP at the same structures (root mean square), by 0.2 in a cell four times as large, and by 0.2 with 60% more starts, which moved a mean of six sites by 0.1. Most hardly moved, and a few by 1 eV or more. Those starts moved HSE06's vertical levels by 0.4 eV, and formation energies in both HSE06 and r²SCAN by 0.2, apart from two sites in Si₃N₄. Where we compared them, HSE06's gaps of such cells lay from about 1.5 eV under measured ones (SiO₂ and AlN) to about 1 over (Nb₂O₅), so whether a level near an edge is in a real film's gap isn't settled.", "check_against_measurements": "We found no measured level of an identified defect in an amorphous nitride. In HSE06, eleven vertical levels in amorphous oxides were 0.9 eV from measured absorption, photoemission and detrapping energies (root mean square), which misses our bar of 0.6, though an absorption also has the attraction that these leave out. The error in a change was 1.2 eV, against 2.1 for predicting none. HSE06's thermodynamic levels in two silicate glasses failed against redox potentials in melts: under 80% of pairs were in order, and changes were worse than predicting none. A melt compensates each charge and these cells don't, and the errors follow the defect's charge, by about 1 eV for each unit.", "warnings": ["Some of these results are doubtful; see the notes after them."], "definitions": "A level is the Fermi level at which two relaxed charges are equal in energy, whatever barrier lies between them. A vertical level keeps the atoms of its first charge, and has no attraction between electron and hole. Each method's edges are its own highest filled and lowest empty levels of the same cell with nothing added. They can be tail states, and they and the film's own traps can lie on the miscoordinated atoms that a fast quench leaves. U is the level at which a charge gains an electron less that at which it loses one. It is given only at sites where every carrier is on or beside the defect, so its mean needn't be the difference of the mean levels. A carrier counts as spread if under about half of it lies in a sphere of 15 atoms' volume. So small a cell can't hold a shallow, hydrogen-like state. A state with no unpaired electron is spin-restricted. Each method has its own state of each charge, which is the lowest that it found, except that one with a spread carrier has to be 0.7 eV lower to count, and one with a carrier trapped elsewhere 0.5 eV. Charges that weren't tried can be lower, as the film itself can trap further carriers. A bond is any contact within 0.45 Å of the covalent radii's sum that no third atom bridges at over 80°. Formation energies have the Fermi level at the method's own valence edge, and exchange atoms with H₂ molecules and N₂ molecules. They leave out what the glass itself gained, where undoing the defect shows a gain. An atom's spin or share is that in its Voronoi cell.", "charges_tried": ["+2", "+1", "0", "−1"], "site": "5 of 6", "place_angstrom": [1.66, 4.91, 10.36], "bonds_of_the_N_that_was_there_in_r2scan": "Si at 1.72, Si at 1.73, Si at 1.74 Å", "the_host_cells_atoms_by_number_of_bonds_in_r2scan": {"N": {"3": 62, "4": 2}, "Si": {"4": 46, "5": 2}}, "structure_before_relaxing_made_from_the_r2scan_host": {"lattice_angstrom": [[10.525, -0.231, 0.111], [-0.231, 10.888, -0.115], [0.111, -0.115, 10.634]], "positions_angstrom": {"N1": [6.14, 2.13, 5.63], "N2": [4.15, 8.65, 9.41], "N3": [0.0, 9.87, 6.11], "N4": [9.1, 1.1, 1.69], "N5": [2.66, 4.14, 2.03], "N6": [0.7, 3.73, 5.88], "N7": [0.6, 5.98, 2.21], "N8": [2.1, 9.37, 7.78], "N9": [10.3, 8.04, 4.06], "N10": [5.44, 8.87, 4.57], "N11": [0.12, 5.37, 7.87], "N12": [2.52, 6.54, 8.42], "N13": [10.25, 6.74, 10.46], "N14": [2.95, 8.1, 3.12], "N15": [2.86, 10.4, 5.28], "N16": [4.92, 2.4, 8.09], "N17": [0.61, 7.28, 6.35], "N18": [9.26, -0.08, 9.71], "N19": [9.66, 2.34, 9.97], "N20": [4.09, 3.38, 10.2], "N21": [3.01, 10.22, 1.38], "N22": [3.93, 6.18, 0.25], "N23": [1.98, 7.76, 0.43], "N24": [7.97, 9.68, 3.12], "N25": [8.22, 8.2, 5.68], "N26": [0.35, 0.19, 3.72], "N27": [6.12, 10.61, 1.55], "N28": [1.26, 1.12, 6.49], "N29": [5.15, 4.62, 6.05], "N30": [10.47, 2.83, 3.38], "N31": [7.03, 5.16, 3.85], "N32": [1.1, 1.26, 0.99], "N33": [8.49, 5.02, 9.68], "N34": [3.44, 2.35, 5.84], "N35": [2.41, 1.85, 3.49], "N36": [1.78, 5.57, 4.56], "N37": [8.13, 8.81, 0.47], "N38": [6.83, 9.54, 8.66], "N39": [6.42, 5.4, 0.99], "N40": [5.69, 7.95, 1.97], "N41": [5.95, 7.3, 7.39], "N42": [8.55, 3.98, 1.61], "N43": [3.24, 7.78, 5.89], "N44": [8.38, 3.35, 5.62], "N45": [6.32, 7.19, 10.03], "N46": [8.67, 6.76, 2.26], "N47": [4.72, 10.14, 7.23], "N48": [7.15, 2.58, 10.06], "N49": [4.84, 0.74, 3.73], "N50": [4.03, 1.66, 1.36], "N51": [7.44, 1.88, 3.26], "N52": [3.21, 0.65, 9.47], "N53": [7.64, 5.71, 6.67], "N54": [7.04, 10.66, 5.75], "N55": [5.97, 4.81, 8.76], "N56": [2.23, 3.36, 8.13], "N57": [9.67, 5.49, 4.77], "N58": [7.55, 1.21, 7.78], "N59": [4.93, 3.42, 3.47], "N60": [4.44, 6.27, 3.86], "N61": [8.75, 7.65, 8.43], "N62": [0.15, 9.09, 1.59], "N63": [9.34, 1.27, 5.51], "Si64": [6.0, 5.54, 7.22], "Si65": [1.6, 10.38, 6.49], "Si66": [8.34, 9.19, 9.41], "Si67": [9.95, 9.41, 3.14], "Si68": [3.11, 4.68, 0.42], "Si69": [2.07, 8.8, 1.75], "Si70": [3.39, 1.04, 4.69], "Si71": [2.76, 0.76, 0.57], "Si72": [5.68, 3.25, 9.38], "Si73": [6.94, 5.61, 9.91], "Si74": [6.44, 10.62, 7.35], "Si75": [1.4, 4.75, 3.05], "Si76": [4.68, 0.23, 2.08], "Si77": [8.56, 3.54, 10.53], "Si78": [7.62, 5.35, 2.2], "Si79": [7.73, 0.42, 2.46], "Si80": [8.31, 1.43, 9.26], "Si81": [0.03, 0.45, 5.46], "Si82": [3.52, 10.02, 8.53], "Si83": [10.05, 1.04, 0.24], "Si84": [0.92, 6.4, 0.55], "Si85": [4.72, 7.88, 3.34], "Si86": [3.43, 2.38, 8.95], "Si87": [5.4, 6.75, 0.8], "Si88": [5.9, 2.08, 3.99], "Si89": [7.67, 7.37, 7.05], "Si90": [4.92, 2.91, 6.47], "Si91": [7.75, 1.63, 6.09], "Si92": [7.14, 9.31, 4.81], "Si93": [3.21, 7.25, 9.87], "Si94": [9.61, 6.15, 8.97], "Si95": [9.91, 2.84, 5.18], "Si96": [3.59, 2.8, 2.58], "Si97": [9.41, 7.81, 1.01], "Si98": [4.15, 9.3, 5.74], "Si99": [8.1, 4.95, 5.23], "Si100": [0.47, 5.53, 5.91], "Si101": [5.34, 4.91, 4.3], "Si102": [8.87, 2.61, 2.54], "Si103": [2.08, 7.7, 7.17], "Si104": [0.91, 1.52, 2.78], "Si105": [9.96, 6.51, 3.39], "Si106": [2.89, 6.87, 4.43], "Si107": [6.92, 9.07, 1.65], "Si108": [1.61, 4.97, 8.63], "Si109": [10.02, 8.13, 5.72], "Si110": [5.72, 8.21, 8.82], "Si111": [1.89, 2.71, 6.55], "H112": [1.66, 4.91, 10.36]}}, "gap_in_hse06_ev": 4.1, "gap_in_r2scan_ev": 3.12, "levels": [{"charges": "+2/+1", "above_valence_edge_in_hse06_ev": 1.73, "below_conduction_edge_in_hse06_ev": 2.37, "above_valence_edge_in_r2scan_ev": 1.05, "notes_on_hse06": ["Here the spin changes on the atoms beside the H, and hardly on the H itself."]}, {"charges": "+1/0", "above_valence_edge_in_hse06_ev": 0.94, "below_conduction_edge_in_hse06_ev": 3.17, "above_valence_edge_in_r2scan_ev": 0.33, "notes_on_hse06": ["Here the spin changes on the atoms beside the H, and hardly on the H itself."]}, {"charges": "0/−1", "above_valence_edge_in_hse06_ev": 2.94, "below_conduction_edge_in_hse06_ev": 1.16, "above_valence_edge_in_r2scan_ev": 2.24, "notes_on_hse06": ["Here a carrier lies mainly on the film's atoms beyond the defect's first neighbours at charge −1, in a trap that the film has anyway or that the defect made."]}, {"charges": "+2/0", "above_valence_edge_in_hse06_ev": 1.33, "below_conduction_edge_in_hse06_ev": 2.77, "above_valence_edge_in_r2scan_ev": 0.69}], "vertical_levels": [{"from_charge": "+1", "to_charge": "+2", "above_valence_edge_in_hse06_ev": -0.14, "below_conduction_edge_in_hse06_ev": 4.24, "notes_on_hse06": ["Here it lies within the valence band."]}, {"from_charge": "+1", "to_charge": "0", "above_valence_edge_in_hse06_ev": 2.91, "below_conduction_edge_in_hse06_ev": 1.19}], "u_by_charge_in_hse06_ev": {"+1": -0.8}, "states_in_hse06": [{"charge": "+2", "unpaired_electrons": 0, "lowest_of_the_charges_tried_at_fermi_levels": "below 1.33 eV", "formation_energy_in_hse06_ev": 1.86, "formation_energy_in_r2scan_ev": 3.36, "correction_included_in_hse06_ev": 0.63, "bonds_of_the_added_H": "Si at 1.55, Si at 1.57 Å", "unpaired_electrons_tried_in_either_method": [0], "starts": {"HSE06": 1, "r²SCAN": 10}, "largest_force_ev_per_angstrom": 0.046, "relaxed_positions_of_atoms_that_moved_over_0.15_angstrom": {"N6": [0.68, 3.84, 6.03], "N7": [0.51, 5.93, 1.95], "N11": [0.5, 5.52, 9.44], "N12": [2.72, 6.43, 8.38], "N13": [10.03, 7.18, 10.55], "N17": [0.55, 6.98, 6.48], "N20": [4.27, 3.3, 10.21], "N36": [1.77, 5.55, 4.28], "N37": [8.03, 9.0, 0.53], "N57": [9.67, 5.43, 4.6], "Si67": [10.02, 9.4, 3.28], "Si68": [3.45, 4.62, 0.47], "Si75": [1.31, 4.69, 2.8], "Si84": [0.67, 6.57, 0.31], "Si94": [9.55, 6.29, 9.24], "Si97": [9.26, 8.05, 1.18], "Si100": [0.55, 5.51, 5.5], "Si108": [1.92, 4.92, 8.79], "H112": [2.24, 4.62, 10.3]}}, {"charge": "+1", "unpaired_electrons": 1, "carriers": "on or beside the defect", "formation_energy_in_hse06_ev": 3.59, "formation_energy_in_r2scan_ev": 4.4, "correction_included_in_hse06_ev": 0.12, "bonds_of_the_added_H": "Si at 1.48 Å", "atoms_with_most_spin": [{"atom": "Si108", "spin": 0.47, "from_the_added_atom_angstrom": 2.1, "bonds": "N at 1.71, N at 1.78, N at 1.78 Å"}, {"atom": "Si100", "spin": 0.1, "from_the_added_atom_angstrom": 5.0, "bonds": "N at 1.74, N at 1.77, N at 1.79, N at 1.79 Å"}], "other_minima": [{"uncorrected_energy_over_this_in_hse06_ev": 0.29, "unpaired_electrons": 1}], "unpaired_electrons_tried_in_either_method": [1], "starts": {"HSE06": 2, "r²SCAN": 19}, "largest_force_ev_per_angstrom": 0.019, "relaxed_positions_of_atoms_that_moved_over_0.15_angstrom": {"N7": [0.53, 5.93, 1.96], "N11": [0.51, 5.55, 9.36], "N12": [2.75, 6.51, 8.36], "N13": [10.03, 7.13, 10.58], "N17": [0.53, 7.04, 6.48], "N36": [1.77, 5.55, 4.31], "N37": [8.05, 8.98, 0.54], "Si67": [10.04, 9.4, 3.27], "Si68": [3.29, 4.66, 0.42], "Si75": [1.32, 4.7, 2.83], "Si84": [0.7, 6.52, 0.27], "Si94": [9.56, 6.29, 9.24], "Si97": [9.28, 8.02, 1.19], "Si100": [0.61, 5.49, 5.6], "Si108": [1.77, 5.03, 8.33], "H112": [2.12, 4.73, 10.35]}}, {"charge": "0", "unpaired_electrons": 0, "carriers": "on or beside the defect", "lowest_of_the_charges_tried_at_fermi_levels": "above 1.33 eV and below 2.94 eV", "formation_energy_in_hse06_ev": 4.53, "formation_energy_in_r2scan_ev": 4.73, "bonds_of_the_added_H": "Si at 1.46 Å", "shortest_new_or_shortened_unbridged_contacts_between_the_films_cations": ["Si68–Si84 at 2.43 Å"], "unpaired_electrons_tried_in_either_method": [0, 2], "starts": {"HSE06": 1, "r²SCAN": 25}, "largest_force_ev_per_angstrom": 0.036, "relaxed_positions_of_atoms_that_moved_over_0.15_angstrom": {"N11": [0.01, 5.36, 7.68], "N12": [2.39, 6.47, 8.51], "N13": [10.38, 6.62, 10.45], "N20": [3.92, 3.5, 10.19], "Si68": [3.02, 4.84, 0.52], "Si84": [1.11, 6.34, 0.61], "Si108": [1.43, 4.87, 8.5], "H112": [0.88, 4.51, 9.81]}}, {"charge": "−1", "unpaired_electrons": 1, "carriers": "some trapped elsewhere in the film", "lowest_of_the_charges_tried_at_fermi_levels": "above 2.94 eV", "formation_energy_in_hse06_ev": 7.47, "formation_energy_in_r2scan_ev": 6.97, "correction_included_in_hse06_ev": 0.25, "bonds_of_the_added_H": "Si at 1.46 Å", "shortest_new_or_shortened_unbridged_contacts_between_the_films_cations": ["Si68–Si84 at 2.43 Å"], "atoms_with_most_spin": [{"atom": "Si75", "spin": 0.57, "from_the_added_atom_angstrom": 4.1, "bonds": "N at 1.75, N at 1.76, N at 1.77 Å"}], "other_minima": [{"uncorrected_energy_over_this_in_hse06_ev": 0.55, "unpaired_electrons": 1, "carriers": "on or beside the defect"}, {"uncorrected_energy_over_this_in_hse06_ev": 0.71, "unpaired_electrons": 1, "carriers": "on or beside the defect"}], "unpaired_electrons_tried_in_either_method": [1], "starts": {"HSE06": 3, "r²SCAN": 15}, "largest_force_ev_per_angstrom": 0.023, "relaxed_positions_of_atoms_that_moved_over_0.15_angstrom": {"N4": [8.96, 1.03, 1.61], "N5": [2.81, 4.25, 2.07], "N7": [0.74, 6.05, 2.28], "N11": [0.03, 5.36, 7.68], "N12": [2.4, 6.49, 8.51], "N13": [10.41, 6.61, 10.46], "N20": [3.93, 3.51, 10.16], "N30": [10.22, 2.55, 3.4], "N36": [1.86, 5.72, 4.7], "N63": [9.34, 1.27, 5.67], "Si68": [3.07, 4.87, 0.49], "Si75": [1.58, 4.83, 3.19], "Si84": [1.16, 6.36, 0.63], "Si106": [2.95, 6.97, 4.53], "Si108": [1.44, 4.88, 8.5], "H112": [0.92, 4.51, 9.81]}}], "notes_on_the_results": {"warnings": ["In Si₃N₄, in both HSE06 and r²SCAN, a longer search lowered a few sites of defects in place of N by 2 eV or more, as the network rebonded about them, so these formation energies are the least settled."]}}